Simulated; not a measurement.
{"formula": "TlCl", "space_group": "Pm-3m", "property": "the elastic constants, and the bulk, shear and Young's moduli", "method": {"name": "small strains, starting from the crystal as relaxed in MS2", "program": "VASP 6.6.1", "run_in": "MS2", "as_run": ["VASP strained the relaxed crystal, in MS2."], "in_general": "The cell is strained slightly along each independent direction, its atoms are relaxed, and the elastic constants are read from the stresses, in the ground state's own method and magnetic order. The moduli are Hill's means for a dense polycrystal at 0 K. They say how a perfect crystal gives at first, and nothing of when it yields or breaks. Our DFT code, VASP or ABINIT gives the forces and stresses, and our own scripts fit the constants to them. Outside our DFT code they also relax the atoms, and they correct VASP's stress for its cutoff."}, "notes": ["VASP strained the relaxed crystal, in MS2."], "values": {"bulk_modulus_in_GPa": 29, "shear_modulus_in_GPa": 11, "Young's_modulus_in_GPa": 30}, "structure": {"cell": {"a": 3.812}, "sites": [["Tl", "1a", 0, 0, 0], ["Cl", "1b", 0.5, 0.5, 0.5]], "relaxed_in": "MS2", "starting_structure": "a measured one from the Crystallography Open Database"}, "notes_on_the_results": {"notes": ["Elastic constants in GPa (atoms relaxed under strains of about 1%): C₁₁ = 46.2, C₁₂ = 19.7, C₄₄ = 10.0.", "A polycrystal, by Hill's mean: bulk modulus 28.6 GPa, shear modulus 11.2 GPa, Young's modulus 29.7 GPa, Poisson's ratio 0.33."]}, "run_times": {"this_calculation": ["The learned potential PET-OMat, finite-difference Hessian to precondition DFT's relaxation, 2 runs (2 atoms): 1 s each on 4 vCPUs (AMD EPYC).", "VASP, MS2 relaxation in a fixed cell for the elastic constants, 2 runs (2 atoms, 500 k-points, 1 step): 43 s each on 4 vCPUs (AMD EPYC).", "Together these used 5.9 vCPU-minutes."]}}